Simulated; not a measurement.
{"material": "amorphous BeSiO₃ on 4H-SiC", "family": "amorphous insulators on GaN and silicon carbide", "design": {"channel": "4H-SiC", "host": "Be", "guest": "Si", "share": 0.5, "nitrogen": 0}, "what": "one cell of amorphous BeSiO₃", "formula": "Be26O78Si26", "method": "Quenched from the melt with the learned potential PET-MAD, which also gave the vibrations, and relaxed with its cell in r²SCAN (our DFT code). The gap with vibrations is from one snapshot, so its difference from the gap at rest is noisy. A gap is at Γ. It passes over one filled level for every 20 anions, and up to as many empty ones that are spread over fewer than ten atoms. The optical permittivity is from r²SCAN in VASP.", "check_against_measurements": {"summary": "Barriers for holes were compared with 18 photoemission values from three groups, mostly of simple oxides on GaN. A change of insulator within one group's values was 0.63 eV off, against 1.03 eV for predicting no change, but among the metal oxides alone it was hardly better than predicting no change. Barriers for electrons failed the same check (1.6 eV off, no better than no change), and oxynitrides, the interface's own dipole and the other properties are unchecked.", "properties": {"barrier for holes": {"bar": "missed, with an error in a change of 0.63 eV, where 0.5 was allowed and predicting no change gives 1.03", "least_change_taken_as_resolved": "0.65 eV"}}, "failed": {"barrier for electrons": "an error in a change of 1.63 eV, against a bar of 0.50 and 1.60 for predicting no change"}}, "known_limit": "Against 12 measured cases on GaN and SiC, ten of this method's conduction edges were within about 0.8 eV, as often high as low. MgO's was about 3 eV too low, and that of an oxide of Al and Ti 1.5 eV too high. So a change in the barrier for electrons between insulators was no better than predicting none.", "caveats": ["By our own rule, a cell is partly crystallised if its cations' strongest Bragg peak is over half a perfect crystal's. Glassy ones have 0.15 to 0.4 of it, and some lie between.", "The hybrid's gaps of these glasses can miss those of real films by about 2 eV either way. Silica's is 9.9 eV against a measured 8.9 (Afanas'ev and Stesmans, 2000), and MgO's barriers on GaN are 2.3 eV for holes and 0.1 for electrons, against a measured 1.2 and 2.8 (Supardan and colleagues, 2019)."], "quench_ps": 14.1, "partly_crystallised": false, "density_g_cm3": 2.234, "optical_permittivity_zz": 2.275, "gap_ev": {"r2scan": 5.462, "hse06": 6.614, "dielectric_dependent_pbe0": 9.3, "dielectric_dependent_pbe0_with_vibrations": 9.043}, "cations": {"Be": {"anions_around": 3.385, "median_bond_angstrom": 1.59}, "Si": {"anions_around": 4.038, "median_bond_angstrom": 1.626}}, "largest_force_left_ev_angstrom": 0.018, "structure_from_learned_potential": {"lattice_angstrom": [[11.856, 0.0, 0.0], [0.0, 11.856, 0.0], [0.0, 0.0, 11.856]], "sites_fractional": [["O", 0.4249, 0.2063, 0.2342], ["Be", 0.1453, 0.2504, 0.8888], ["Be", 0.3823, 0.5234, 0.4184], ["O", 0.1297, 0.1722, 0.4024], ["O", 0.5825, 0.5391, 0.9334], ["O", 0.2544, 0.7286, 0.697], ["O", 0.3819, 0.6655, 0.1477], ["O", 0.2083, 0.7758, 0.315], ["Be", 0.7746, 0.5362, 0.7803], ["O", 0.7926, 0.25, 0.3882], ["Be", 0.8662, 0.2272, 0.6255], ["O", 0.0613, 0.397, 0.1363], ["O", 0.7211, 0.806, 0.8863], ["Si", 0.1594, 0.6581, 0.6314], ["O", 0.0346, 0.7092, 0.6828], ["O", 0.9645, 0.2457, 0.5361], ["O", 0.5208, 0.848, 0.2368], ["O", 0.2894, 0.5724, 0.3415], ["Be", 0.9952, 0.7489, 0.0195], ["O", 0.1528, 0.1234, 0.6118], ["O", 0.5342, 0.3487, 0.6318], ["O", 0.1601, 0.3384, 0.5533], ["Si", 0.8481, 0.5427, 0.3625], ["O", 0.959, 0.515, 0.748], ["O", 0.5832, 0.8675, 0.4563], ["Be", 0.9306, 0.7679, 0.4174], ["O", 0.8901, 0.1226, 0.7089], ["O", 0.757, 0.6881, 0.0878], ["Be", 0.9749, 0.8388, 0.6415], ["Si", 0.1168, 0.0555, 0.1488], ["Be", 0.0398, 0.897, 0.4397], ["Si", 0.7612, 0.8082, 0.0222], ["O", 0.8257, 0.6678, 0.757], ["O", 0.7174, 0.5832, 0.3125], ["Si", 0.4595, 0.5141, 0.88], ["O", 0.6957, 0.905, 0.0851], ["Be", 0.7363, 0.3483, 0.4641], ["Si", 0.167, 0.9877, 0.6078], ["O", 0.3674, 0.9996, 0.9633], ["Be", 0.3437, 0.18, 0.1417], ["O", 0.4037, 0.838, 0.8187], ["O", 0.6022, 0.6519, 0.4979], ["Si", 0.9623, 0.6472, 0.7861], ["Be", 0.0583, 0.2081, 0.3063], ["Si", 0.1016, 0.2175, 0.5246], ["O", 0.1707, 0.5292, 0.6721], ["O", 0.8987, 0.8456, 0.0139], ["Si", 0.9469, 0.382, 0.209], ["O", 0.666, 0.7947, 0.6603], ["Be", 0.2537, 0.8927, 0.3828], ["O", 0.1962, 0.1295, 0.8878], ["O", 0.1579, 0.6743, 0.5001], ["O", 0.2022, 0.5567, 0.0519], ["Si", 0.6672, 0.2142, 0.9034], ["O", 0.4499, 0.7849, 0.6091], ["Be", 0.213, 0.665, 0.3872], ["Si", 0.5403, 0.1364, 0.2251], ["Be", 0.4765, 0.0959, 0.995], ["Si", 0.9047, 0.175, 0.8407], ["Si", 0.6637, 0.3563, 0.6759], ["O", 0.8995, 0.6502, 0.4169], ["Si", 0.6863, 0.465, 0.9784], ["O", 0.0687, 0.7504, 0.1262], ["O", 0.1149, 0.3439, 0.7724], ["O", 0.6662, 0.3234, 0.9967], ["O", 0.7931, 0.1615, 0.9181], ["O", 0.5719, 0.1249, 0.916], ["O", 0.4849, 0.8343, 0.0352], ["O", 0.8353, 0.3082, 0.1712], ["Be", 0.7674, 0.2364, 0.2684], ["Si", 0.1299, 0.4403, 0.027], ["O", 0.0623, 0.0069, 0.0321], ["O", 0.7024, 0.4835, 0.6943], ["O", 0.6621, 0.2832, 0.7892], ["O", 0.0293, 0.1374, 0.2066], ["Be", 0.9381, 0.9954, 0.7368], ["O", 0.9937, 0.3217, 0.3227], ["O", 0.6339, 0.4289, 0.4427], ["O", 0.897, 0.3107, 0.7844], ["O", 0.4621, 0.5293, 0.7447], ["O", 0.9496, 0.8481, 0.5156], ["O", 0.056, 0.9426, 0.6762], ["O", 0.0167, 0.2116, 0.9173], ["O", 0.1588, 0.9369, 0.4751], ["O", 0.8512, 0.4365, 0.446], ["Si", 0.3509, 0.8248, 0.6941], ["O", 0.376, 0.6103, 0.9283], ["Si", 0.5059, 0.9222, 0.3549], ["O", 0.1531, 0.946, 0.2224], ["Be", 0.9537, 0.9573, 0.9781], ["Be", 0.3859, 0.601, 0.2609], ["O", 0.211, 0.3398, 0.9775], ["O", 0.234, 0.1151, 0.1155], ["Be", 0.9071, 0.3104, 0.4254], ["O", 0.381, 0.1975, 0.0134], ["O", 0.792, 0.495, 0.9028], ["O", 0.6508, 0.2235, 0.2076], ["O", 0.4881, 0.5576, 0.3331], ["O", 0.5264, 0.0513, 0.116], ["Si", 0.1023, 0.8191, 0.2351], ["Be", 0.2844, 0.1023, 0.979], ["Be", 0.4597, 0.7769, 0.1487], ["O", 0.004, 0.6863, 0.9057], ["Si", 0.9923, 0.402, 0.8167], ["O", 0.0287, 0.453, 0.937], ["Be", 0.5726, 0.9242, 0.1112], ["Be", 0.7366, 0.5898, 0.1672], ["Be", 0.0759, 0.0866, 0.9213], ["O", 0.9586, 0.0258, 0.8659], ["O", 0.2862, 0.9411, 0.6561], ["O", 0.3233, 0.3652, 0.7007], ["Si", 0.762, 0.7945, 0.7574], ["Be", 0.3441, 0.3124, 0.9663], ["O", 0.375, 0.9212, 0.388], ["O", 0.6968, 0.4747, 0.1168], ["Si", 0.5764, 0.7739, 0.5564], ["O", 0.4244, 0.3929, 0.9206], ["Si", 0.432, 0.4349, 0.6495], ["O", 0.5587, 0.0478, 0.3297], ["Si", 0.2999, 0.6521, 0.0308], ["O", 0.2758, 0.7844, 0.9981], ["Be", 0.7051, 0.3304, 0.1276], ["Si", 0.3808, 0.8659, 0.9501], ["O", 0.9998, 0.8383, 0.3259], ["O", 0.8681, 0.8751, 0.7231], ["Si", 0.6085, 0.5527, 0.4023], ["Si", 0.1961, 0.3958, 0.6697], ["O", 0.3904, 0.4939, 0.5365], ["O", 0.9019, 0.5098, 0.2385], ["O", 0.7517, 0.2915, 0.5913]]}, "structure_after_r2scan": {"lattice_angstrom": [[11.814, -0.08, -0.085], [-0.08, 11.671, -0.072], [-0.085, -0.072, 11.929]], "sites_fractional": [["O", 0.4241, 0.2106, 0.2381], ["Be", 0.1455, 0.2512, 0.8884], ["Be", 0.3804, 0.5197, 0.416], ["O", 0.1307, 0.1713, 0.403], ["O", 0.5833, 0.5402, 0.9313], ["O", 0.2532, 0.7365, 0.6899], ["O", 0.3843, 0.6658, 0.1491], ["O", 0.2052, 0.7726, 0.3182], ["Be", 0.776, 0.5343, 0.7828], ["O", 0.7903, 0.2472, 0.3851], ["Be", 0.8625, 0.2173, 0.6177], ["O", 0.0624, 0.3968, 0.1385], ["O", 0.7212, 0.8081, 0.885], ["Si", 0.1582, 0.658, 0.6293], ["O", 0.0335, 0.7099, 0.6785], ["O", 0.9609, 0.2381, 0.5317], ["O", 0.5274, 0.8496, 0.237], ["O", 0.2872, 0.5679, 0.3388], ["Be", 0.9949, 0.7487, 0.0187], ["O", 0.1544, 0.128, 0.6126], ["O", 0.5319, 0.3448, 0.6298], ["O", 0.1502, 0.3449, 0.5539], ["Si", 0.8465, 0.544, 0.3649], ["O", 0.9604, 0.5148, 0.7489], ["O", 0.5865, 0.8701, 0.4571], ["Be", 0.9257, 0.7749, 0.417], ["O", 0.891, 0.1212, 0.7082], ["O", 0.7492, 0.6919, 0.089], ["Be", 0.977, 0.8396, 0.6387], ["Si", 0.1173, 0.0543, 0.1494], ["Be", 0.0419, 0.9006, 0.4396], ["Si", 0.7592, 0.8114, 0.0215], ["O", 0.8261, 0.667, 0.7573], ["O", 0.715, 0.5811, 0.3114], ["Si", 0.4596, 0.5133, 0.8764], ["O", 0.6978, 0.9131, 0.0828], ["Be", 0.7344, 0.3453, 0.4625], ["Si", 0.1716, 0.9906, 0.6104], ["O", 0.3662, 0.9997, 0.9656], ["Be", 0.3439, 0.1838, 0.1435], ["O", 0.4059, 0.8372, 0.8197], ["O", 0.6009, 0.6517, 0.4969], ["Si", 0.9642, 0.6499, 0.7838], ["Be", 0.0581, 0.2063, 0.3074], ["Si", 0.0996, 0.2178, 0.5237], ["O", 0.1734, 0.5324, 0.6806], ["O", 0.8979, 0.8449, 0.0146], ["Si", 0.9489, 0.3838, 0.2117], ["O", 0.6671, 0.7959, 0.6604], ["Be", 0.2559, 0.8901, 0.3861], ["O", 0.1967, 0.1294, 0.8879], ["O", 0.1538, 0.6637, 0.4981], ["O", 0.2037, 0.5574, 0.0575], ["Si", 0.6668, 0.209, 0.9009], ["O", 0.4517, 0.7893, 0.6086], ["Be", 0.209, 0.6584, 0.3863], ["Si", 0.5392, 0.1407, 0.2279], ["Be", 0.4751, 0.096, 0.9981], ["Si", 0.9039, 0.1744, 0.8409], ["Si", 0.6624, 0.3487, 0.6746], ["O", 0.8906, 0.6561, 0.4234], ["Si", 0.6874, 0.4667, 0.9773], ["O", 0.065, 0.7462, 0.1278], ["O", 0.1144, 0.3433, 0.7742], ["O", 0.6687, 0.3225, 0.9917], ["O", 0.7924, 0.1554, 0.9164], ["O", 0.5699, 0.1196, 0.9185], ["O", 0.4872, 0.8341, 0.0358], ["O", 0.8358, 0.3097, 0.1704], ["Be", 0.767, 0.238, 0.2651], ["Si", 0.1304, 0.4401, 0.0303], ["O", 0.064, 0.0052, 0.0312], ["O", 0.7029, 0.4773, 0.6981], ["O", 0.6598, 0.2697, 0.7832], ["O", 0.0286, 0.1351, 0.2066], ["Be", 0.9423, 0.9947, 0.7364], ["O", 0.9942, 0.3212, 0.3242], ["O", 0.6316, 0.4253, 0.4406], ["O", 0.8936, 0.3117, 0.7912], ["O", 0.4605, 0.53, 0.7423], ["O", 0.9499, 0.8566, 0.5145], ["O", 0.0615, 0.943, 0.6779], ["O", 0.0174, 0.2128, 0.9191], ["O", 0.1634, 0.9358, 0.4786], ["O", 0.8506, 0.436, 0.4464], ["Si", 0.3545, 0.8302, 0.6937], ["O", 0.3757, 0.607, 0.9297], ["Si", 0.5095, 0.9238, 0.3552], ["O", 0.155, 0.9444, 0.2217], ["Be", 0.9541, 0.9562, 0.9764], ["Be", 0.3834, 0.5992, 0.2607], ["O", 0.2124, 0.3411, 0.9792], ["O", 0.2337, 0.1174, 0.1163], ["Be", 0.9055, 0.3086, 0.4239], ["O", 0.3824, 0.2, 0.0175], ["O", 0.7942, 0.4992, 0.9058], ["O", 0.6491, 0.2286, 0.205], ["O", 0.4862, 0.5551, 0.3316], ["O", 0.5236, 0.0532, 0.1194], ["Si", 0.1006, 0.8169, 0.2366], ["Be", 0.2834, 0.1028, 0.981], ["Be", 0.4649, 0.7766, 0.1489], ["O", 0.0088, 0.6924, 0.902], ["Si", 0.9928, 0.4026, 0.8196], ["O", 0.0302, 0.4558, 0.9395], ["Be", 0.5749, 0.9274, 0.1122], ["Be", 0.7291, 0.5936, 0.1683], ["Be", 0.0765, 0.0869, 0.9227], ["O", 0.9595, 0.0245, 0.8653], ["O", 0.2935, 0.9505, 0.6592], ["O", 0.3212, 0.3611, 0.6961], ["Si", 0.7635, 0.7951, 0.7575], ["Be", 0.3449, 0.3128, 0.966], ["O", 0.3781, 0.9191, 0.3853], ["O", 0.6955, 0.4752, 0.1154], ["Si", 0.5772, 0.7759, 0.556], ["O", 0.4255, 0.3884, 0.9122], ["Si", 0.4303, 0.4326, 0.6463], ["O", 0.5608, 0.0527, 0.3318], ["Si", 0.3023, 0.6515, 0.0319], ["O", 0.2763, 0.7838, 0.9974], ["Be", 0.7053, 0.331, 0.1243], ["Si", 0.3824, 0.8649, 0.9502], ["O", 0.999, 0.8401, 0.326], ["O", 0.8713, 0.8742, 0.7217], ["Si", 0.6069, 0.5506, 0.4012], ["Si", 0.1936, 0.3966, 0.6717], ["O", 0.3896, 0.4922, 0.5339], ["O", 0.9069, 0.513, 0.2449], ["O", 0.7494, 0.2856, 0.5883]]}, "run_times": ["r²SCAN and HSE06 on the channel's crystal in our DFT code (8 atoms): 8 s on 16 vCPUs (Intel Xeon).", "melt, quench and vibrations of the glass with PET-MAD, 6 runs (130 atoms): 3,384 to 3,526 s each on 4 vCPUs (AMD EPYC).", "r²SCAN relaxation of the glass in our DFT code, 6 runs (130 atoms): 120 to 765 s each on 16 vCPUs (AMD EPYC, Intel Xeon).", "levels of the glass in our DFT code, once with HSE06 and twice with dielectric-dependent PBE0, 6 runs (130 atoms): 273 to 659 s each on 16 vCPUs (AMD EPYC, Intel Xeon).", "melt and quench of the insulator on the channel with PET-MAD, 10 runs (300 atoms): 1,298 to 2,126 s each on 16 vCPUs (AMD EPYC).", "r²SCAN relaxation of the stack in our DFT code, 10 runs (396 atoms): 150 to 310 s each on 16 vCPUs (AMD EPYC, Intel Xeon)."]}